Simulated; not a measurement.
{"step": "Ir(hfac)(CO)* → Ir(CO)* + hfac*", "abbreviations": {"hfac": "hexafluoroacetylacetonate, C5HO2F6"}, "face": "Ir(100)", "about": "Part of a network of reactions for the thermal atomic layer deposition of Ir on itself. The slab was cut from the crystal at rev-vdW-DF2's lattice (a = 3.859 Å), and is 7.7 Å thick, with its lowest 60% of atoms held. In rev-vdW-DF2 its surface energy is 22% above that of the lowest face that was tried, (111). In rev-vdW-DF2's tests of this slab with Cl, CO and an adatom, a finer k-mesh than the energies' moved an energy of adsorption by up to 0.009 eV (0.5%), a wider cell (where the site was the same) by 0.02 eV (0.9%), and more held layers by 0.06 eV (3.3%), where the percentages are of those energies' mean size. This face is as it was cut. A real clean Ir(100) takes on a denser, nearly hexagonal top layer, which many adsorbates undo, and which wasn't calculated.", "method": "Plane-wave PAW DFT in our DFT code. rev-vdW-DF2 made the structures and vibrations, from starts that learned potentials proposed, and r²SCAN+rVV10, optB88-vdW and RPBE are single points on those structures. optB88-vdW is close kin to rev-vdW-DF2, so their agreement shows little, and RPBE has no dispersion, so it binds large fragments too weakly. A star marks what is adsorbed. Each fragment is alone in its cell on a clean face, where a film that grows is crowded and rough. Energies are electronic, with no zero-point energy unless they say so. The slab is Ir125, with its lowest 75 atoms held, in a cell of 1.86 nm² by 25 Å, with a dipole correction. Its k-mesh is 2×2 shifted for structures and 3×3 shifted for energies, which are extrapolated from a Gaussian smearing of 0.2 eV. Each energy had a search for lower electronic states. rev-vdW-DF2's also tested for a magnet, and the other methods have spin only where it found one. Wavenumbers are with the slab held still, so by the reduced mass the stretch of a bond to one of its atoms is too low, by up to about half where that atom is much the lighter. Reactants and products are each at their lowest found, and apart, from runs that aren't among those timed here. Atoms count as bonded within 1.22 times the sum of their covalent radii plus 0.1 Å, and hollows of different stacking aren't told apart.", "search": "The learned potential PET-MAD began 32 scans, and refined the lowest, which it also tried at 24 other places. Another learned potential climbed from 32 copies of the lowest tops. A second search began from a low pose of Ir(hfac)(CO)* that DFT had relaxed. DFT tried 4 of the lowest paths, and a lower one may exist. Moves between sites and conformers are taken to be faster than the step. One calculator jumped between all these structures, which is the likely cause of any warning on its trajectory's energy.", "known_errors": ["Against 15 barriers of small molecules on Ru, Rh, Ir and NiAl, derived from measurements (three are those of functionals that match molecular beams, one of them RPBE), the mean absolute error was 0.41 eV (46% of the mean size) in rev-vdW-DF2, 0.50 (55%) in r²SCAN+rVV10, 0.35 (39%) in optB88-vdW and 0.16 (18%) in RPBE. On average rev-vdW-DF2 put the 7 from the gas 0.56 eV (77%) too low, the 5 splittings on the surface 0.29 eV (31%) too low and the 3 recombinations 0.28 eV (22%) too high. In rev-vdW-DF2, 29 differences between them of over 0.2 eV (0.87 on average) were 58% off, and 86% had the right sign. So rev-vdW-DF2 missed our pass mark (0.2 eV and 25%, with differences under 50% off and 85% right in sign). RPBE met it. Trends between faces are barely tested. No measured case had a halogen, a precursor or a large ligand, or was on Mo or a silicide.", "In all 26 whole reactions that were checked against tabulated enthalpies (of metal halides, carbonyls and RuO₄), all four methods put the way from the gaseous precursor to the film too far uphill, by a mean 1.6 to 1.9 eV a molecule (47% to 57% of the mean size). Their spread doesn't show this error, and how it's shared among the steps is unknown.", "A random 162 steps were searched again on PET-MAD alone, about three times as hard and from another seed. In rev-vdW-DF2 its top was over 0.1 eV lower (about 14% of a typical barrier) in 24, and that much higher in 11. Only 10 of the lower ones were converged saddles that lead to the products, and those were at most 0.5 eV lower.", "As a test of the program alone, VASP made r²SCAN+rVV10 single points on the same structures for 1099 steps of smaller fragments without spin. Its barriers differed from our DFT code's by a mean 0.004 eV (0.6% of their mean size), and by at most 0.03."], "outcome": "The top is a saddle that was converged on DFT's forces, with a negative curvature along its mode. DFT relaxations from its two sides gave the structures before and after it. Those could stop at 0.05 eV/Å, so either may be a shelf and no true minimum. The Ir–O distance is already 2.38 Å in the minimum before this saddle, as such a bond is stretched in the reactant too.", "top_above_the_reactants_eV": {"rev-vdW-DF2": 0.68, "r²SCAN+rVV10": 0.71, "optB88-vdW": 0.65, "RPBE": 0.73, "range": "0.08 eV, 12% of their mean size (0.06 eV without RPBE)"}, "reaction_energy_eV": {"rev-vdW-DF2": -0.08, "r²SCAN+rVV10": -0.04, "optB88-vdW": -0.09, "RPBE": -0.22, "range": "0.18 eV, 167% of their mean size (0.05 eV without RPBE)", "signs": "agree"}, "rates": {"about": "By transition-state theory, at kT/h over the highest in free energy of the top and the two sides, with no tunnelling, diffusion or count of equivalent paths. Where two fragments meet, a constant is per site, and is to be multiplied by both coverages. The adsorbate's atoms vibrate harmonically on a rigid slab, with imaginary modes and those under 50 cm⁻¹ raised to that, which understates the entropy of what is loosely bound.", "°C": [200, 300, 400], "forward": {"rev-vdW-DF2_zero_point_change_to_the_top_eV": -0.02, "rev-vdW-DF2_prefactor_over_the_top_at_300_°C_per_s": "3.2e+12", "log10_rate_constant_per_s": {"rev-vdW-DF2": [5.4, 6.7, 7.5], "r²SCAN+rVV10": [5.1, 6.4, 7.3], "optB88-vdW": [5.7, 6.9, 7.7], "RPBE": [4.9, 6.2, 7.2], "range": [0.8, 0.7, 0.5], "range_without_RPBE": [0.6, 0.5, 0.4]}}, "backward": {"rev-vdW-DF2_zero_point_change_to_the_top_eV": -0.01, "rev-vdW-DF2_prefactor_over_the_top_at_300_°C_per_s": "2.0e+12", "log10_rate_constant_per_s": {"rev-vdW-DF2": [4.3, 5.7, 6.7], "r²SCAN+rVV10": [4.5, 5.9, 6.8], "optB88-vdW": [4.5, 5.9, 6.9], "RPBE": [2.3, 4.1, 5.3], "range": [2.2, 1.8, 1.6], "range_without_RPBE": [0.2, 0.2, 0.2]}}}, "in_rev-vdW-DF2": {"apart": {"Ir(hfac)(CO)*": "Ir to 4 Ir; O to 1 Ir (×2); C to 1 Ir (×2); C to 2 Ir", "Ir(CO)*": "Ir to 4 Ir", "hfac*": "O to 1 Ir (×2); C to 1 Ir (×2); C to 2 Ir"}, "along_the_path": {"before": {"eV_against_the_top_on_the_structures_mesh": -0.69, "parting_Ir1–O4_Å": 2.38, "bonded": "Ir to 4 Ir; O to 1 Ir (×2); C to 1 Ir (×2); C to 2 Ir"}, "top": {"eV_against_the_top_on_the_structures_mesh": 0.0, "parting_Ir1–O4_Å": 3.05, "bonded": "Ir to 4 Ir; O to 1 Ir (×2); C to 1 Ir (×3)"}, "after": {"eV_against_the_top_on_the_structures_mesh": -0.04, "parting_Ir1–O4_Å": 3.21, "bonded": "Ir to 4 Ir; O to 2 Ir (×2); C to 1 Ir (×3)"}}, "at_the_top": {"bonds_to_the_slab_Å": {"Ir1–Ir(s)": [2.56, 2.61, 2.64, 2.64], "O4–Ir(s)": [2.06], "C5–Ir(s)": [2.2], "C6–Ir(s)": [2.12], "C8–Ir(s)": [2.27], "O9–Ir(s)": [2.1]}, "own_bonds_Å": {"Ir1–C2": 1.86, "C2–O3": 1.16, "O4–C5": 1.4, "C5–C6": 1.49, "C6–C8": 1.46, "C8–O9": 1.35, "C8–C10": 1.54, "C10–F11": 1.35, "C10–F12": 1.35, "C10–F13": 1.35, "C5–C14": 1.54, "C14–F15": 1.35, "C14–F16": 1.36, "C14–F17": 1.35}, "bader_charge_e": -1.06, "bader_charges_e": {"Ir1": 0.2, "C2": 0.94, "O3": -1.08, "O4": -0.93, "C5": 0.45, "C6": -0.09, "C8": 0.55, "O9": -0.97, "C10": 1.76, "F11": -0.61, "F12": -0.64, "F13": -0.63, "C14": 1.75, "F15": -0.64, "F16": -0.61, "F17": -0.63}, "work_function_eV": {"clean": 5.81, "with_it": 5.89}, "d_band_centre_of_the_bonded_atoms_when_clean_eV": -2.03, "largest_move_of_a_slab_atom_Å": 0.16, "wavenumbers_cm-1": "53i 30 53 56 57 61 67 85 93 96 102 134 145 177 186 226 255 294 300 370 399 407 441 454 466 483 495 505 519 548 564 602 626 684 731 778 788 896 948 977 1063 1077 1096 1107 1138 1161 1193 1229 1362 1983 3056", "structure_Å": "Ir1 0.00 0.00 1.79; C2 -0.94 -0.84 3.16; O3 -1.53 -1.36 4.01; O4 1.88 2.40 1.79; C5 3.26 2.28 1.95; C6 3.93 3.60 2.11; H7 4.86 3.57 2.68; C8 3.30 4.91 2.05; O9 2.00 5.18 1.80; C10 3.88 5.91 3.07; F11 3.41 5.58 4.30; F12 5.23 5.87 3.13; F13 3.51 7.19 2.83; C14 3.55 1.36 3.15; F15 2.96 0.14 3.04; F16 3.07 1.92 4.29; F17 4.88 1.17 3.32; Ir(s) -1.31 1.45 0.05; Ir(s) -1.32 -1.33 0.04; Ir(s) 1.44 1.37 0.06; Ir(s) 1.46 -1.32 0.03; Ir(s) 4.14 1.49 0.09; Ir(s) 4.27 4.25 0.11; Ir(s) 1.40 4.13 0.08"}}, "notes": ["Whatever has over nine atoms other than H is in a wider cell than the rest. Each energy is taken against its own cell's clean slab."], "doubts": ["Some of these results are doubtful; see the notes after them."], "notes_on_the_results": {"doubts": ["Ir(hfac)(CO)* is 0.28 eV higher in rev-vdW-DF2 in the lowest pose found with no bond past the usual limit."]}, "run_times": ["a search for a fragment's poses with the learned potential PET-MAD (142 atoms): 1,454 s on 16 vCPUs (Intel Xeon).", "a search for a step's saddles with the learned potential PET-MAD, 2 runs (142 atoms): 2,152 to 2,616 s each on 16 vCPUs (Intel Xeon).", "rev-vdW-DF2 search for a saddle and its ends in our DFT code, with the learned potential PET-MAD choosing the steps, 3 runs (142 atoms): 1,217 to 7,465 s each on 16 vCPUs (AMD EPYC, Intel Xeon).", "rev-vdW-DF2 relaxation of a slab in our DFT code (125 atoms): 186 s on 16 vCPUs (Intel Xeon).", "a run of our DFT code that needed more memory, 2 runs (125 to 142 atoms): 427 to 450 s each on 16 vCPUs (AMD EPYC, Intel Xeon).", "rev-vdW-DF2 single point on a slab in our DFT code, with a search for lower electronic states, 2 runs (125 to 142 atoms): 595 to 863 s each on 32 vCPUs (Intel Xeon).", "r²SCAN+rVV10 single point on a slab in our DFT code, with a search for lower electronic states, 2 runs (125 to 142 atoms): 405 to 494 s each on 16 vCPUs (AMD EPYC).", "optB88-vdW single point on a slab in our DFT code, with a search for lower electronic states, 2 runs (125 to 142 atoms): 155 to 559 s each on 16 vCPUs (AMD EPYC, Intel Xeon).", "RPBE single point on a slab in our DFT code, with a search for lower electronic states, 2 runs (125 to 142 atoms): 181 to 231 s each on 16 vCPUs (AMD EPYC, Intel Xeon).", "rev-vdW-DF2 single point on a slab in our DFT code, with a search for lower electronic states (125 atoms): 291 s on 16 vCPUs (Intel Xeon).", "searches for saddles and their ends with a learned potential, and not DFT (142 atoms): 26 s on one shared H100.", "rev-vdW-DF2 force constants of an adsorbate by finite differences in our DFT code, 3 runs (142 atoms): 1,442 to 5,440 s each on 16 vCPUs (AMD EPYC, Intel Xeon)."]}